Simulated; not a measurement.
{"material": "amorphous SiO₂/largely crystalline HfO₂ with an oxide layer of 75% Ta and 25% B", "family": "dipole layers between amorphous silica and largely crystalline hafnia", "design": {"dopant": "Ta", "codopant": "B", "share": 25}, "added_cations_1e14_per_cm2": {"B": 1.81, "Ta": 5.44}, "method": "Learned potentials made this structure. NEP89 quenched the two films, and PET-MAD relaxed them, and then, with every mass set to 25 u, melted the middle of the stack at 5000 K, held it at 3200 K for 4.5 ps, cooled it to 1400 K in 9 ps and then to 100 K, and relaxed it. r²SCAN at 500 eV (PAW, Γ point, dipole correction) then relaxed it for up to 12 steps, towards 0.12 eV/Å. Atoms tagged 0 stayed where the potentials put them, and those tagged 2 moved as one body. The undoped stacks' and crystalline oxides' values were calculated beforehand in the DFT code, with the same PAW files. A threshold shift is the vacuum step of a blank, which is the same stack with a layer of HfO₂, less this stack's.", "check_against_measurements": "This method missed its check: for six elements, differences between mean shifts were 0.32 V off, where 0.25 was allowed and predicting no change gives 0.44. That supports a large change's direction, and not its size. The other quantities are unchecked.", "limits": "There is no silicon channel, gate metal or fixed charge, and the layer was put at the interface by hand. The potentials have no explicit long-range electrostatics. PET-MAD's energies favour large dipoles more than r²SCAN's do, so it probably exaggerates differences between layers. The slab's free faces can set its gap. The melt's height is fixed by an assumed volume for each oxide, which the added thickness mostly repeats.", "note": "This is one small glass. Its step scatters from glass to glass by 0.6 to 1.2 V, depending on the layer, so only the mean of many is a prediction. A state's shares are as the DFT code divides it among the atoms, and another division would give other shares.", "zero_of_the_shifts": "The blank only adds HfO₂ to HfO₂, which should shift nothing, yet its vacuum step lies 0.26 ± 0.05 V from that of the stack with no layer, for an unknown cause. So the zero of these shifts is unsure by about that much, and those from the blank were mostly more negative than the measured ones. This layer's mean shift is negative from the blank and positive from the stack with no layer, so the calculation doesn't show which way it moves a threshold.", "threshold_shift_of_all_cells_V": {"mean": -0.189, "standard_error": 0.071, "cells": 127, "mean_from_the_stack_with_no_layer": 0.075}, "r2SCAN": {"vacuum_step_hafnia_less_silica_eV": -0.785, "slab_gap_eV": 3.817, "highest_filled_state_shares": {"Si": 0.0, "O": 0.95, "Hf": 0.05, "B": 0.0, "Ta": 0.0}, "lowest_empty_state_shares": {"Si": 0.02, "O": 0.36, "Hf": 0.02, "B": 0.0, "Ta": 0.59}, "threshold_shift_V": -1.127, "largest_force_left_eV_per_angstrom": 0.104, "dopants": {"B": {"effective_coordination_number": 2.99, "oxygen_bond_angstrom": 1.374, "share_of_its_oxygens_on_Si": 0.33, "share_of_its_oxygens_on_Hf": 0.5}, "Ta": {"effective_coordination_number": 4.63, "oxygen_bond_angstrom": 1.915, "share_of_its_oxygens_on_Si": 0.33, "share_of_its_oxygens_on_Hf": 0.42}}, "Si_O_Si_bridges": 41, "oxygens_on_one_Si": 14, "O_O_bonds": 0}, "structure_from_the_learned_potentials": {"cell_angstrom": [10.5, 10.5, 30.0], "elements": "Si Si O O O O Si Si O Si Si Si O O Si O O O O O Si Si Si O Si Si O O Si Si O Si O O O O O Si Si O O O O O O O O O O O Si O Si O O O Si O O O Si O O O O O O O O Si Si O O O O O O O O Hf Hf O Hf Hf O O Hf O O Hf Hf O O O Hf O O O O O O O Hf O O Hf Hf Hf Hf O O Hf Hf O O O Hf Hf O O O O O O Hf O O Hf Hf O O O O Hf O O Hf O O O Hf O Hf O B O O O O O O O O O Ta Ta Ta O Ta O O O Ta O Ta O O O B O", "tags": "01010001011101111101010101100000111011110001101110110101101000011001101012222211222222211221121212121111111222211221222111212212121221111122111111111111111111111111111111", "positions_angstrom": [[0.085, 1.847, 6.553], [0.94, 7.939, 9.452], [5.733, 1.923, 9.216], [2.764, 3.08, 15.685], [9.48, 2.924, 5.922], [9.494, 8.159, 6.493], [8.336, 3.964, 6.549], [9.942, 8.999, 11.696], [6.788, 7.422, 6.263], [3.657, 4.443, 11.418], [5.828, 1.42, 10.847], [3.36, 1.629, 15.357], [6.843, 3.628, 5.974], [8.894, 9.13, 15.518], [5.004, 7.179, 11.101], [4.017, 5.923, 10.866], [8.457, 5.522, 10.39], [7.146, 8.328, 13.331], [8.656, 5.58, 6.444], [3.146, 5.929, 20.773], [0.212, 9.227, 6.844], [1.156, 5.073, 12.952], [4.4, 2.756, 8.82], [0.052, 2.445, 17.278], [8.275, 7.118, 6.925], [7.96, 7.022, 10.13], [0.844, 8.636, 10.924], [4.267, 8.167, 5.482], [3.259, 9.254, 6.232], [3.869, 7.798, 8.6], [1.657, 8.867, 6.121], [5.261, 3.991, 6.235], [0.438, 4.195, 14.104], [8.954, 6.051, 14.346], [3.608, 1.398, 13.759], [4.216, 2.88, 5.61], [6.509, 6.885, 10.731], [5.36, 0.202, 17.228], [10.036, 5.289, 10.404], [3.767, 3.387, 10.181], [1.594, 2.156, 6.004], [10.28, 0.24, 6.357], [2.362, 7.375, 9.028], [4.591, 8.244, 9.962], [9.624, 0.062, 11.818], [8.092, 7.309, 8.545], [8.664, 1.73, 10.026], [4.472, 0.636, 11.375], [6.076, 2.751, 11.719], [3.715, 9.208, 7.802], [5.935, 3.621, 13.078], [8.782, 8.165, 10.958], [5.203, 6.975, 6.161], [4.516, 4.334, 12.782], [8.313, 3.641, 8.129], [8.847, 2.477, 12.627], [8.557, 1.265, 11.58], [0.012, 2.103, 8.155], [0.131, 6.521, 9.511], [4.516, 6.73, 7.6], [3.172, 1.799, 6.281], [5.078, 5.465, 5.535], [3.427, 1.845, 7.892], [2.143, 4.309, 11.947], [10.263, 3.804, 9.888], [3.462, 0.288, 5.724], [4.916, 3.97, 7.847], [10.404, 5.478, 11.984], [7.087, 0.526, 11.389], [9.313, 2.744, 9.023], [4.056, 0.127, 12.878], [0.502, 9.185, 8.463], [8.34, 0.446, 18.87], [4.316, 4.24, 22.706], [1.84, 2.485, 24.463], [4.649, 5.99, 24.517], [9.899, 2.482, 24.518], [1.84, 5.987, 24.464], [4.531, 6.776, 17.915], [9.439, 6.043, 18.49], [3.206, 9.487, 22.99], [7.089, 9.488, 24.462], [5.794, 7.736, 24.092], [0.542, 4.232, 24.093], [4.316, 0.738, 22.706], [1.789, 7.737, 22.505], [0.542, 7.733, 24.092], [0.273, 5.473, 17.121], [2.359, 0.643, 18.57], [0.545, 0.733, 24.093], [8.457, 9.486, 22.99], [4.79, 1.288, 16.136], [8.078, 5.97, 20.943], [9.569, 0.734, 22.705], [6.853, 0.652, 20.354], [7.039, 7.733, 22.505], [2.921, 2.473, 20.825], [1.84, 9.485, 24.463], [0.406, 9.64, 20.496], [7.09, 5.988, 24.465], [6.848, 10.326, 16.812], [2.269, 8.306, 18.607], [9.296, 2.238, 18.792], [5.27, 6.945, 20.385], [2.264, 3.873, 18.682], [1.357, 7.97, 20.425], [1.182, 4.165, 20.342], [3.205, 5.989, 22.991], [5.792, 0.736, 24.093], [4.648, 9.486, 24.517], [7.087, 2.485, 24.462], [4.383, 8.487, 19.209], [1.319, 3.824, 16.88], [9.9, 5.984, 24.515], [1.789, 4.236, 22.507], [8.137, 9.553, 20.995], [8.456, 2.483, 22.991], [8.456, 5.984, 22.99], [4.646, 2.489, 24.518], [5.825, 2.489, 20.555], [5.703, 9.492, 20.399], [1.793, 8.471, 15.57], [9.566, 4.232, 22.706], [0.397, 2.223, 20.196], [3.206, 2.488, 22.99], [7.039, 0.735, 22.506], [9.598, 4.215, 19.439], [5.791, 4.237, 24.094], [8.504, 9.271, 17.547], [7.036, 4.238, 22.507], [9.075, 7.932, 19.165], [1.789, 0.738, 22.505], [9.567, 7.735, 22.703], [7.298, 7.856, 20.383], [6.259, 7.573, 15.633], [5.042, 4.652, 19.958], [1.639, 0.671, 20.436], [7.541, 2.987, 17.996], [4.318, 7.738, 22.704], [9.899, 9.484, 24.517], [4.302, 2.77, 19.296], [0.562, 6.129, 20.016], [7.181, 4.177, 20.284], [3.029, 9.315, 20.794], [4.465, 5.832, 20.336], [7.205, 4.617, 13.093], [4.238, 9.526, 17.412], [8.364, 3.36, 15.375], [10.367, 8.544, 13.235], [5.883, 2.904, 14.526], [5.339, 0.999, 18.685], [6.435, 5.052, 16.137], [2.785, 9.553, 12.95], [4.928, 3.452, 17.51], [8.042, 7.62, 14.9], [6.41, 3.253, 16.395], [6.255, 6.622, 17.3], [7.322, 5.586, 18.646], [1.653, 8.3, 13.792], [5.343, 9.888, 13.547], [2.307, 0.5, 15.857], [6.59, 8.273, 18.427], [8.905, 4.119, 13.854], [8.372, 7.107, 16.883], [1.892, 9.776, 17.282], [0.081, 9.778, 17.49], [4.933, 7.788, 12.587], [8.246, 2.444, 20.767], [5.843, 8.666, 13.177], [1.883, 6.455, 13.48]]}, "structure_after_r2SCAN": {"cell_angstrom": [10.5, 10.5, 30.0], "elements": "Si Si O O O O Si Si O Si Si Si O O Si O O O O O Si Si Si O Si Si O O Si Si O Si O O O O O Si Si O O O O O O O O O O O Si O Si O O O Si O O O Si O O O O O O O O Si Si O O O O O O O O Hf Hf O Hf Hf O O Hf O O Hf Hf O O O Hf O O O O O O O Hf O O Hf Hf Hf Hf O O Hf Hf O O O Hf Hf O O O O O O Hf O O Hf Hf O O O O Hf O O Hf O O O Hf O Hf O B O O O O O O O O O Ta Ta Ta O Ta O O O Ta O Ta O O O B O", "tags": "01010001011101111101010101100000111011110001101110110101101000011001101012222211222222211221121212121111111222211221222111212212121221111122111111111111111111111111111111", "positions_angstrom": [[0.085, 1.847, 6.553], [0.921, 7.907, 9.415], [5.733, 1.923, 9.216], [2.614, 2.977, 15.463], [9.48, 2.924, 5.922], [9.494, 8.159, 6.493], [8.336, 3.964, 6.549], [9.86, 8.899, 11.665], [6.788, 7.422, 6.263], [3.587, 4.396, 11.4], [5.782, 1.314, 10.792], [3.19, 1.521, 15.15], [6.843, 3.628, 5.974], [8.817, 9.05, 15.371], [4.946, 7.076, 11.064], [3.868, 5.893, 10.839], [8.462, 5.466, 10.354], [7.118, 8.327, 13.182], [8.656, 5.58, 6.444], [2.968, 5.779, 20.525], [0.212, 9.227, 6.844], [1.113, 4.974, 12.917], [4.4, 2.756, 8.82], [-0.113, 2.337, 17.063], [8.275, 7.118, 6.925], [7.891, 6.938, 10.103], [0.77, 8.536, 10.909], [4.267, 8.167, 5.482], [3.259, 9.254, 6.232], [3.869, 7.798, 8.6], [1.657, 8.867, 6.121], [5.261, 3.991, 6.235], [0.361, 4.107, 14.06], [8.89, 5.948, 14.191], [3.472, 1.299, 13.557], [4.216, 2.88, 5.61], [6.419, 6.684, 10.631], [5.203, 0.076, 16.999], [10.046, 5.278, 10.347], [3.729, 3.357, 10.161], [1.594, 2.156, 6.004], [10.28, 0.24, 6.357], [2.362, 7.375, 9.028], [4.596, 8.208, 9.965], [9.579, -0.032, 11.76], [8.092, 7.309, 8.545], [8.66, 1.709, 10.0], [4.427, 0.491, 11.243], [5.976, 2.623, 11.694], [3.715, 9.208, 7.802], [5.868, 3.534, 13.009], [8.684, 8.083, 10.943], [5.203, 6.975, 6.161], [4.501, 4.335, 12.725], [8.313, 3.641, 8.129], [8.789, 2.363, 12.596], [8.518, 1.174, 11.524], [0.012, 2.103, 8.155], [0.116, 6.483, 9.406], [4.516, 6.73, 7.6], [3.172, 1.799, 6.281], [5.078, 5.465, 5.535], [3.427, 1.845, 7.892], [2.101, 4.152, 11.962], [10.279, 3.78, 9.88], [3.462, 0.288, 5.724], [4.916, 3.97, 7.847], [10.449, 5.484, 11.904], [7.059, 0.435, 11.296], [9.313, 2.744, 9.023], [3.963, 0.003, 12.739], [0.502, 9.185, 8.463], [8.17, 0.354, 18.639], [4.119, 4.106, 22.472], [1.643, 2.35, 24.23], [4.452, 5.855, 24.284], [9.702, 2.348, 24.284], [1.643, 5.853, 24.23], [4.384, 6.69, 17.662], [9.283, 5.923, 18.285], [3.009, 9.352, 22.757], [6.892, 9.354, 24.228], [5.597, 7.601, 23.858], [0.345, 4.098, 23.859], [4.119, 0.603, 22.473], [1.592, 7.603, 22.271], [0.344, 7.599, 23.858], [0.102, 5.366, 16.91], [2.274, 0.559, 18.372], [0.348, 0.598, 23.859], [8.26, 9.351, 22.756], [4.601, 1.163, 15.936], [7.905, 5.829, 20.707], [9.372, 0.6, 22.472], [6.676, 0.525, 20.127], [6.842, 7.599, 22.271], [2.737, 2.34, 20.604], [1.643, 9.351, 24.23], [0.225, 9.539, 20.287], [6.893, 5.854, 24.231], [6.691, 10.21, 16.577], [2.099, 8.194, 18.394], [9.149, 2.129, 18.592], [5.078, 6.813, 20.14], [2.067, 3.741, 18.443], [1.154, 7.867, 20.201], [1.008, 4.051, 20.104], [3.008, 5.855, 22.757], [5.594, 0.601, 23.859], [4.451, 9.352, 24.283], [6.89, 2.351, 24.228], [4.207, 8.37, 18.998], [1.133, 3.719, 16.624], [9.702, 5.849, 24.281], [1.592, 4.102, 22.274], [7.943, 9.415, 20.753], [8.258, 2.349, 22.758], [8.259, 5.85, 22.756], [4.449, 2.355, 24.285], [5.627, 2.35, 20.338], [5.507, 9.377, 20.171], [1.685, 8.352, 15.465], [9.369, 4.097, 22.473], [0.226, 2.086, 19.96], [3.009, 2.354, 22.756], [6.842, 0.601, 22.272], [9.451, 4.093, 19.229], [5.594, 4.103, 23.86], [8.354, 9.191, 17.362], [6.839, 4.103, 22.274], [8.93, 7.815, 18.952], [1.592, 0.604, 22.272], [9.37, 7.6, 22.469], [7.124, 7.705, 20.151], [6.169, 7.467, 15.379], [4.863, 4.509, 19.718], [1.475, 0.552, 20.216], [7.339, 2.934, 17.909], [4.12, 7.604, 22.47], [9.702, 9.349, 24.283], [4.106, 2.606, 19.075], [0.391, 6.018, 19.786], [6.983, 4.039, 20.031], [2.835, 9.189, 20.572], [4.284, 5.689, 20.087], [7.152, 4.508, 12.996], [4.077, 9.407, 17.193], [8.252, 3.274, 15.316], [10.266, 8.4, 13.19], [5.802, 2.756, 14.41], [5.205, 0.878, 18.445], [6.256, 4.931, 15.958], [2.722, 9.402, 12.824], [4.709, 3.337, 17.302], [7.994, 7.535, 14.722], [6.235, 3.15, 16.277], [6.11, 6.547, 17.061], [7.161, 5.514, 18.426], [1.58, 8.172, 13.691], [5.253, 9.81, 13.454], [2.132, 0.393, 15.639], [6.445, 8.178, 18.214], [8.819, 3.998, 13.796], [8.226, 7.002, 16.673], [1.75, 9.686, 17.098], [-0.053, 9.719, 17.334], [4.917, 7.67, 12.55], [8.065, 2.316, 20.543], [5.794, 8.603, 13.097], [1.876, 6.331, 13.45]]}, "run_times": ["melt and quench of 2 cells with the learned potential PET-MAD, 64 runs (170 atoms): 2,229 to 7,857 s each on 4 vCPUs (AMD EPYC, Intel Xeon).", "r²SCAN relaxation, 128 runs (170 atoms): 117 to 1,176 s each on 16 vCPUs (AMD EPYC, Intel Xeon).", "HSE06 single point, 4 runs (170 atoms): 427 to 1,407 s each on 16 vCPUs (AMD EPYC, Intel Xeon)."]}